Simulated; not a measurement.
{"formula": "Na2LiSb", "space_group": "P6_3/mmc", "property": "spin–orbit splittings at the band edges", "method": {"name": "r²SCAN with spin–orbit coupling", "program": "dft", "known_error": "In our tests on 11 semiconductors with no atom heavier than tellurium, r²SCAN's split-off energies were typically 5% under the measured ones (in Carrier and Wei, arXiv:cond-mat/0403409), while its gaps are usually too narrow, and its spin splittings have had only one test against measurement (Sakano et al., arXiv:1205.3005)."}, "notes": ["The bands, and so the gap, were made self-consistent with spin–orbit coupling, with no atom moved.", "The crystal has an inversion, which with time reversal keeps every level twofold, so no band's spins are split.", "The remaining notes are on the crystal's structure and ground state.", "The gap in r²SCAN+rVV10 is typically 20 to 30% too narrow, by our tests.", "With spin–orbit coupling a gap in r²SCAN+rVV10 is usually too narrow, so it needn't be nearer the real one than the gap without."], "structure": {"cell": {"a": 4.957, "c": 9.552}, "sites": [["Na", "4f", "1/3", "2/3", 0.5861], ["Li", "2b", 0, 0, 0.25], ["Sb", "2c", "1/3", "2/3", 0.25]], "relaxed_in": "r²SCAN+rVV10", "starting_structure": "a calculated one, made by putting other elements into a structure from the Materials Project or the Crystallography Open Database and relaxing it with the learned potential PET-OMat"}, "values": {"r²SCAN_gap_without_the_coupling_eV": 1.32, "r²SCAN_gap_with_the_coupling_eV": 1.14, "valence_top_at": "Γ", "conduction_bottom_at": "Γ", "valence_spin_splitting_meV": 0, "valence_spin_splitting_coefficient_α_eV_Å": 0, "conduction_spin_splitting_meV": 0, "conduction_spin_splitting_coefficient_α_eV_Å": 0}, "ground_state": {"method": "r²SCAN+rVV10", "program": "dft", "energy_above_hull_meV_per_atom": 0, "magnetic_order": "none"}, "notes_on_the_results": {"notes": ["Without the coupling, neither edge is a threefold level that lies clear of the other bands, so no split-off energy is given."]}, "run_times": {"this_property": ["r²SCAN single point, 2 runs (8 atoms): 5 s (75 k-points) and 9 s (256 k-points) on 4 vCPUs (Intel Xeon).", "r²SCAN single point with band energies, 2 runs (8 atoms, 75 k-points): 6 s (bands at 3 k-points) and 12 s (bands at 56 k-points) on 4 vCPUs (Intel Xeon).", "r²SCAN+SOC single point with band energies (8 atoms, 75 k-points, with a search for the band edges over many further k-points): 5 s on 16 vCPUs (Intel Xeon).", "Together these used 3.5 vCPU-minutes."]}}